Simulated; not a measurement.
{"material": "amorphous Fe₅₇B₂₀W₁₃Co₁₀", "nominal_atomic_percent": {"B": 20.0, "Co": 10.0, "Fe": 57.0, "W": 13.0}, "how_its_cells_were_made": "The learned potential PET-OMat-S 1.0 cooled 4 melts of about 100 atoms (starting temperature 3600 to 4200 K) at 98 to 120 K/ps, with its pressure corrected to DFT's, to 45% of their starting temperature, and then to 300 K in a few ps. VASP, in r²SCAN at one k-point, with collinear spin from a ferromagnetic start, then relaxed each glass's atoms and volume at 0 K. So fast a quench leaves more disorder than a real glass has, and the composition may really crystallise or unmix.", "cell": "Number 1 of 3. One cell's values scatter about the glass's.", "atoms_in_the_cell": {"B": 20, "Co": 10, "Fe": 57, "W": 13}, "structure": {"method": "A learned potential's quench, relaxed in r²SCAN by VASP.", "cubic_cell_side_angstrom": 10.329, "positions_angstrom": {"B": [[3.87, 9.3, 2.45], [7.21, 3.67, 5.43], [9.47, 9.33, 4.27], [1.68, 1.76, 3.53], [8.88, 6.04, 6.86], [6.51, 3.81, 1.99], [9.88, 6.28, 2.51], [4.93, 0.01, 1.57], [9.26, 9.85, 8.55], [6.03, 6.83, 9.84], [0.97, 0.57, 6.39], [3.16, 5.26, 1.71], [1.2, 3.15, 8.0], [8.43, 1.1, 1.92], [9.98, 6.07, 8.27], [2.23, 6.92, 4.96], [5.69, 9.42, 8.41], [8.9, 8.56, 0.87], [7.06, 7.01, 4.79], [2.65, 9.84, 6.71]], "Co": [[7.97, 5.49, 2.15], [9.35, 7.97, 7.83], [7.27, 7.31, 0.98], [9.59, 9.78, 2.31], [0.08, 0.87, 4.46], [7.79, 6.2, 8.69], [0.3, 1.65, 2.07], [6.85, 1.51, 5.92], [2.55, 0.52, 4.89], [0.06, 4.3, 6.72]], "Fe": [[4.45, 3.43, 2.18], [9.06, 2.38, 5.72], [9.39, 6.53, 0.13], [7.44, 2.28, 8.97], [1.63, 9.81, 2.83], [8.18, 4.01, 7.38], [3.46, 4.2, 10.27], [1.42, 5.61, 0.65], [7.03, 8.14, 6.94], [9.16, 10.04, 6.32], [3.64, 1.47, 0.11], [5.96, 0.33, 10.09], [0.65, 7.94, 1.31], [1.52, 2.51, 6.06], [3.02, 7.42, 2.1], [3.58, 9.42, 8.65], [5.1, 8.47, 0.51], [0.49, 3.42, 4.12], [0.49, 7.67, 3.73], [4.97, 1.14, 8.17], [2.35, 4.99, 5.75], [3.24, 8.57, 4.33], [6.28, 1.62, 1.82], [2.8, 9.48, 0.58], [1.1, 7.63, 9.22], [0.63, 6.61, 6.34], [7.08, 9.59, 1.81], [8.42, 7.72, 3.09], [5.55, 3.01, 10.24], [8.4, 0.21, 10.32], [8.0, 0.66, 3.92], [4.09, 5.5, 7.51], [1.02, 8.94, 5.57], [2.12, 3.38, 2.07], [5.19, 7.49, 8.18], [0.54, 10.32, 10.32], [3.08, 3.12, 4.24], [2.76, 7.66, 7.06], [2.26, 1.17, 8.18], [7.35, 0.16, 7.81], [3.45, 3.21, 8.09], [5.77, 2.6, 4.0], [7.06, 9.1, 4.82], [3.77, 5.69, 3.67], [7.5, 8.55, 9.4], [3.4, 1.19, 2.51], [5.77, 4.99, 8.98], [1.46, 5.54, 3.25], [9.77, 4.23, 9.3], [5.89, 3.26, 7.33], [4.74, 4.29, 5.58], [8.97, 7.73, 5.48], [4.79, 9.57, 6.43], [7.65, 4.31, 0.16], [9.11, 2.32, 0.41], [0.91, 9.54, 7.96], [6.67, 5.66, 6.53]], "W": [[3.48, 6.79, 9.85], [6.29, 5.14, 3.88], [4.83, 7.07, 5.53], [9.9, 1.64, 8.13], [8.91, 5.3, 4.65], [1.77, 5.23, 8.45], [8.26, 3.02, 3.16], [4.19, 1.79, 5.98], [10.03, 4.23, 1.71], [5.58, 7.78, 3.05], [5.33, 5.69, 1.33], [1.36, 2.74, 10.13], [5.22, 0.12, 3.95]]}}, "density": {"method": "The volume that VASP's r²SCAN gave after the learned potential's quench.", "known_error": "Against 31 measured amorphous metals it was 3% high on average, and its root-mean-square error in a change was 9%.", "g_per_cm3": 9.61}}